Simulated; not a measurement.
{"property": "core-level binding energies and their shifts (XPS)", "surface": "bare RuAl(110)", "species": "TaF5 (tantalum pentafluoride), adsorbed whole. Its Ta is bonded to 1 Al and 2 Ru of the surface; 1 of its F is bonded to 1 Al of the surface; 2 of its F are each bonded to 1 Ru of the surface.", "structure_from": "r²SCAN+rVV10 in our DFT code relaxed it, after a search with a learned potential. It's the lowest structure found in which the adsorbate stays whole, and its reactions, which may lead lower, weren't searched for. In that functional it lies at -1.74 eV from the clean slab and the free adsorbate.", "series": ["Core levels after adsorption of compounds of Ta on bare RuAl(110), changing the ligands", "Core levels after adsorption of TaF5 on bare silicides and aluminides, changing the compound"], "slab": "The slab was cut from the bulk crystal, with 4 atomic layers. The lowest 2 are held at the bulk's places. Here its cell has 32 Ru, 32 Al, Ta and 5 F in all, on 1.00 nm², which makes 1.00 of the added species per nm².", "definition": "A binding energy is the energy that takes one electron out of that atom's core shell, with the other electrons relaxed and the nuclei held, as in the main line of an X-ray photoelectron spectrum (XPS). It counts from the Fermi level. For a shift from a gas, the clean face's work function is added. A shift is this line less the other, so that a positive one is a higher binding energy. Its initial-state part is the change in the depth of the shell's Kohn–Sham level without a hole, and its final-state part is the rest, which is negative where the hole is better screened. Satellites, multiplets and vibrations are left out.", "method": "Plane-wave PAW DFT in VASP 6.6.1, in r²SCAN, RPBE and PBEsol, all on that one structure, with a cutoff of 450 eV, real-space projectors, Gaussian smearing of 0.15 eV, a Γ-centred 3×3 mesh, and the Coulomb kernel cut off across the vacuum. The PAW files are Ru, Al_GW, Ta_pv and F. Each energy is the difference of two self-consistent total energies, with and without the hole (ΔSCF). The hole is spherical and has no spin, and the rest of the core is frozen. The runs have no spin. The electron goes to the Fermi level. Our own classical correction, for a charge and its mirror image with the calculated dipole, takes out the repulsion of the hole's periodic images. Charges are Bader's, from critic2, and count the hole's own. They're only a rough guide to a shift, since a hole makes its atom's basin swell, and the border between two atoms of one element moves easily. So a species' gain of Bader electrons overstates what the hole draws from the slab, most of all where its atom is bonded to the surface. A bond here is a distance within about 0.4 Å of the sum of two covalent radii.", "scale": "The calculation gives only differences, so each functional is made to match one measured line of each element, which no shift depends on: Ta 4f7/2 at 21.6 eV from the Fermi level in tantalum (as given by the X-Ray Data Booklet); F 1s at 694.31 eV in HF gas (as given by Beach, 1985); Ru 3d5/2 at 280 eV from the Fermi level in ruthenium (as given by the X-Ray Data Booklet); Al 2p3/2 at 72.7 eV from the Fermi level in aluminium (as given by Preobrajenski et al., 2021).", "known_errors": "Our lab check was on faces of metals, clean and with atoms or small molecules. r²SCAN missed 19 measured shifts of the substrate's own top atoms by 0.07 eV on average, or 20% of their mean size (RPBE by 0.06 eV and PBEsol by 0.06 eV), and by 0.1 at most, and had the right sign in 15 of the 15 of 0.2 eV or more. It missed 34 binding energies by 0.20 eV on average, or 0.05% (RPBE by 0.26 eV and PBEsol by 0.27 eV), and by 0.7 at most. In a change of those from one species or surface to another it missed by 0.29 eV, or 23% of the changes' mean size. That met our own marks. It had no case like this one, with such a species on this sort of substrate, so these values' errors may be larger. A transition metal's own line in a compound is less sure: r²SCAN missed 6 measured shifts of Ti, Cr, Fe and Co between gases by 0.45 eV on average, or 18% (HSE06 by 0.30 eV). The scale of Ta, Ru and Al is set in a metallic crystal, and carries over to other materials less well. On such scales r²SCAN's binding energies of gases were off from measurements by -0.1 to +0.1 eV for Sn, -1.2 to -0.3 eV for Ti, -1.1 to -0.3 eV for Cr, +0.3 to +0.4 eV for Fe and +0.2 to +0.9 eV for Co (at most 0.3%), and no other element was tested. A distance between such a line and another element's has that error too, and shifts between like compounds should be surer. On the molecules by which we chose the PAW files, r²SCAN's shifts differed on average from those of all-electron PySCF, whose whole core relaxes, by 0.19 eV for Ta (6%; 3 molecules; 0.07 eV in the final-state part alone), 0.03 eV for F (3%; 8 molecules; 0.01 eV in the final-state part alone), 0.34 eV for Ru (5%; 3 molecules; 0.07 eV in the final-state part alone) and 0.15 eV for Al (6%; 6 molecules; 0.09 eV in the final-state part alone). In tests on Al, Cu or Ru, a line moved by 0.02 eV on average and 0.07 at most with the holes twice as far apart, at the same coverage (6 holes, in PBEsol); by 0.01 eV on average and 0.02 at most with a finer k-mesh (6 holes, in PBEsol); by 0.04 eV on average and 0.14 at most with a cutoff of 600 eV and exact projectors (6 holes, in r²SCAN). At the top of a tall species the holes' distance moved one by 0.11 eV. No thicker slab of a metal was tested. No shift of a surface species from a free molecule was checked against measurements, and such a one also has the error of the face's vacuum level. The lines are for this coverage, and include the field of the species in the other cells. In three PBEsol tests outside metals, a quarter of the coverage moved a line by 0.14 to 0.37 eV, or 14 to 27% of the species' change to the vacuum level. A line also depends on its structure: bonds 0.02 Å shorter moved one molecule's Hf 4f by 0.22 eV.", "substrate": {"about": "Its own lines are of a hole in a supercell of 128 atoms of the bulk crystal, at the slab's calculated lattice. The scales' crystals have lattices of their own, so even a pure metal's line can differ a little from the one that sets its scale.", "binding_energy_eV": {"Ru 3d5/2": {"r²SCAN": 278.67, "RPBE": 278.71, "PBEsol": 278.68}, "Al 2p3/2": {"r²SCAN": 71.62, "RPBE": 71.71, "PBEsol": 71.67}}, "clean_face's_work_function_eV": {"r²SCAN": 4.75, "RPBE": 4.58, "PBEsol": 4.8}, "work_function_with_the_species_in_r²SCAN_eV": 5.66}, "lines": [{"line": "Ta 4f7/2", "atom": "Ta1", "which_is": "Ta in TaF5, bonded to 5 F, and to 2 Ru and Al of the surface", "atoms_like_it_with_itself": 1, "bond_lengths_ang": {"F": [1.87, 1.88, 1.95, 1.95, 2.13], "surface Ru": [2.71, 2.71], "surface Al": [3.16]}, "height_over_the_clean_face's_outermost_heavy_atom_ang": 2.3, "binding_energy_eV": {"r²SCAN": 25.43, "RPBE": 25.15, "PBEsol": 25.05}, "shifts": [{"from": "free TaF5's Ta bonded to 5 F", "eV": {"r²SCAN": -5.81, "RPBE": -5.6, "PBEsol": -5.49}, "initial-state_part_in_r²SCAN_eV": -1.67, "final-state_part_in_r²SCAN_eV": -4.14}], "in_r²SCAN": {"bader_charge_without_and_with_the_hole_e": [2.68, 2.29], "species'_gain_of_bader_electrons_with_the_hole": 1.15, "correction_for_the_hole's_images_already_included_eV": 0.0}}, {"line": "F 1s", "atom": "F2", "which_is": "F in TaF5, bonded to Ta, and to Al of the surface", "atoms_like_it_with_itself": 1, "bond_lengths_ang": {"Ta": [2.13], "surface Al": [1.84]}, "height_over_the_clean_face's_outermost_heavy_atom_ang": 1.9, "binding_energy_eV": {"r²SCAN": 684.72, "RPBE": 684.64, "PBEsol": 684.74}, "shifts": [{"from": "free TaF5's F bonded to Ta (the mean of 5 such atoms, at 693.10 eV in r²SCAN, which lie from 692.56 to 693.46)", "eV": {"r²SCAN": -3.63, "RPBE": -3.66, "PBEsol": -3.55}, "initial-state_part_in_r²SCAN_eV": -0.89, "final-state_part_in_r²SCAN_eV": -2.74}], "in_r²SCAN": {"bader_charge_without_and_with_the_hole_e": [-0.85, -0.1], "species'_gain_of_bader_electrons_with_the_hole": 0.44, "correction_for_the_hole's_images_already_included_eV": -0.01}}, {"line": "F 1s", "atom": "F3", "which_is": "F in TaF5, bonded to Ta, and to Ru of the surface", "atoms_like_it_with_itself": 2, "bond_lengths_ang": {"Ta": [1.95], "surface Ru": [2.26]}, "height_over_the_clean_face's_outermost_heavy_atom_ang": 2.3, "binding_energy_eV": {"r²SCAN": 684.34, "RPBE": 684.3, "PBEsol": 684.4}, "shifts": [{"from": "free TaF5's F bonded to Ta (the mean of 5 such atoms, at 693.10 eV in r²SCAN, which lie from 692.56 to 693.46)", "eV": {"r²SCAN": -4.01, "RPBE": -4.0, "PBEsol": -3.88}, "initial-state_part_in_r²SCAN_eV": -0.8, "final-state_part_in_r²SCAN_eV": -3.21}], "in_r²SCAN": {"bader_charge_without_and_with_the_hole_e": [-0.67, -0.02], "species'_gain_of_bader_electrons_with_the_hole": 0.56, "correction_for_the_hole's_images_already_included_eV": -0.02}}, {"line": "F 1s", "atom": "F4", "which_is": "F in TaF5, bonded to Ta", "atoms_like_it_with_itself": 1, "bond_lengths_ang": {"Ta": [1.88]}, "height_over_the_clean_face's_outermost_heavy_atom_ang": 4.1, "doubt": "The hole draws much of an electron from the slab, although it lies over 4 Å above the surface. That state may be weak in a spectrum, whose main line would then lie higher.", "binding_energy_eV": {"r²SCAN": 684.01, "RPBE": 684.04, "PBEsol": 684.08}, "shifts": [{"from": "free TaF5's F bonded to Ta (the mean of 5 such atoms, at 693.10 eV in r²SCAN, which lie from 692.56 to 693.46)", "eV": {"r²SCAN": -4.34, "RPBE": -4.26, "PBEsol": -4.2}, "initial-state_part_in_r²SCAN_eV": -1.8, "final-state_part_in_r²SCAN_eV": -2.54}], "in_r²SCAN": {"bader_charge_without_and_with_the_hole_e": [-0.62, 0.03], "species'_gain_of_bader_electrons_with_the_hole": 0.76, "correction_for_the_hole's_images_already_included_eV": -0.16}}, {"line": "F 1s", "atom": "F5", "which_is": "F in TaF5, bonded to Ta", "atoms_like_it_with_itself": 1, "bond_lengths_ang": {"Ta": [1.87]}, "height_over_the_clean_face's_outermost_heavy_atom_ang": 2.9, "binding_energy_eV": {"r²SCAN": 684.75, "RPBE": 684.73, "PBEsol": 684.78}, "shifts": [{"from": "free TaF5's F bonded to Ta (the mean of 5 such atoms, at 693.10 eV in r²SCAN, which lie from 692.56 to 693.46)", "eV": {"r²SCAN": -3.6, "RPBE": -3.57, "PBEsol": -3.5}, "initial-state_part_in_r²SCAN_eV": -0.85, "final-state_part_in_r²SCAN_eV": -2.75}], "in_r²SCAN": {"bader_charge_without_and_with_the_hole_e": [-0.66, 0.01], "species'_gain_of_bader_electrons_with_the_hole": 0.62, "correction_for_the_hole's_images_already_included_eV": -0.04}}, {"line": "Ru 3d5/2", "atom": "Ru6", "which_is": "surface Ru bonded to 6 Al and 4 Ru, and to F and Ta of the species", "atoms_like_it_with_itself": 2, "bond_lengths_ang": {"Al": [2.55, 2.57, 2.63, 2.63, 2.64, 2.66], "Ru": [2.89, 3.01, 3.05, 3.11], "species F": [2.26], "species Ta": [2.71]}, "height_over_the_clean_face's_outermost_heavy_atom_ang": 0.1, "binding_energy_eV": {"r²SCAN": 278.85, "RPBE": 278.87, "PBEsol": 278.86}, "shifts": [{"from": "the substrate's own line", "eV": {"r²SCAN": 0.19, "RPBE": 0.16, "PBEsol": 0.18}, "initial-state_part_in_r²SCAN_eV": 0.23, "final-state_part_in_r²SCAN_eV": -0.04}], "in_r²SCAN": {"bader_charge_without_and_with_the_hole_e": [-1.64, -1.48], "correction_for_the_hole's_images_already_included_eV": 0.0}}, {"line": "Al 2p3/2", "atom": "Al7", "which_is": "surface Al bonded to 6 Ru and 4 Al, and to Ta of the species", "atoms_like_it_with_itself": 1, "bond_lengths_ang": {"Ru": [2.55, 2.55, 2.57, 2.57, 2.58, 2.58], "Al": [2.9, 2.96, 2.99, 2.99], "species Ta": [3.16]}, "height_over_the_clean_face's_outermost_heavy_atom_ang": 0.0, "binding_energy_eV": {"r²SCAN": 71.8, "RPBE": 71.9, "PBEsol": 71.89}, "shifts": [{"from": "the substrate's own line", "eV": {"r²SCAN": 0.18, "RPBE": 0.19, "PBEsol": 0.22}, "initial-state_part_in_r²SCAN_eV": 0.38, "final-state_part_in_r²SCAN_eV": -0.2}], "in_r²SCAN": {"bader_charge_without_and_with_the_hole_e": [1.79, 0.33], "correction_for_the_hole's_images_already_included_eV": 0.0}}, {"line": "Al 2p3/2", "atom": "Al8", "which_is": "surface Al bonded to 6 Ru and 3 Al, and to F of the species", "atoms_like_it_with_itself": 1, "bond_lengths_ang": {"Ru": [2.62, 2.62, 2.62, 2.62, 2.63, 2.63], "Al": [2.99, 2.99, 3.0], "species F": [1.84]}, "height_over_the_clean_face's_outermost_heavy_atom_ang": 0.1, "binding_energy_eV": {"r²SCAN": 72.37, "RPBE": 72.44, "PBEsol": 72.39}, "shifts": [{"from": "the substrate's own line", "eV": {"r²SCAN": 0.76, "RPBE": 0.73, "PBEsol": 0.72}, "initial-state_part_in_r²SCAN_eV": 0.77, "final-state_part_in_r²SCAN_eV": -0.01}], "in_r²SCAN": {"bader_charge_without_and_with_the_hole_e": [1.99, 0.75], "correction_for_the_hole's_images_already_included_eV": 0.0}}], "agreement_of_the_functionals": {"shifts_whose_sign_they_agree_on": 8, "shifts_whose_sign_they_disagree_on": 0, "their_mean_span": "0.11 eV, or 4% of the shifts' mean size"}, "clean_face's_top_atoms'_binding_energies_in_r²SCAN_eV": ["Ru bonded to 6 Al and 4 Ru, 0.0 Å deep: 278.53", "Al bonded to 6 Ru and 4 Al, 0.0 Å deep: 71.71", "Al bonded to 8 Ru and 6 Al, 2.1 Å deep: 71.68", "Ru bonded to 8 Al and 6 Ru, 2.1 Å deep: 278.81"], "structure": {"about": "In Å, with z along the outward normal. The atoms with lines are numbered, and the rest of the species and the slab's nearest atoms follow.", "cell_ang": [[11.907, 0.0, 0.0], [-5.954, 8.42, 0.0], [0.0, 0.0, 21.0]], "atoms": ["Ta1 0.00 0.00 0.00", "F2 -0.01 2.09 -0.40", "F3 -1.95 0.17 0.00", "F4 0.00 0.69 1.75", "F5 0.00 -1.79 0.52", "Ru6 -1.55 -0.05 -2.22", "Al7 0.00 -2.10 -2.36", "Al8 0.00 2.08 -2.24", "F 1.95 0.17 0.00", "Ru 1.55 -0.05 -2.22", "Ru 1.49 -2.10 -4.43", "Ru -1.49 -2.10 -4.43", "Al -2.99 -2.15 -2.36", "Ru -1.47 -4.23 -2.35", "Ru 1.46 -4.22 -2.35", "Ru -1.47 2.09 -4.40", "Ru 1.47 2.09 -4.40", "Ru -1.45 4.24 -2.37", "Ru 1.46 4.25 -2.37", "Al -2.99 2.15 -2.37", "Al -2.98 0.00 -4.44", "Al 0.00 -0.01 -4.38", "Ru -4.44 0.01 -2.36", "Al 0.00 -4.21 -4.45", "Al 2.99 2.15 -2.38", "Al -2.96 6.27 -2.36", "Al 0.00 4.20 -4.46", "Ru 4.44 0.01 -2.36"]}, "run_times": ["the ground state of a slab in VASP, in PBEsol and then RPBE and then r²SCAN (70 atoms): 1,673 s on 16 vCPUs (AMD EPYC).", "a core hole of a slab in VASP, in PBEsol and then RPBE and then r²SCAN, 8 runs (70 atoms): 939 to 1,572 s each on 16 vCPUs (AMD EPYC, Intel Xeon)."]}